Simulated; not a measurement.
{"material": "Rh(001) on YF₃(001) (β-YF₃ structure)", "family": "metal films on oxides and halides", "design": {"metal": "Rh(001)", "substrate": "YF3(001)"}, "interface": "Rh(001) on YF₃(001) (β-YF₃ structure)", "metal_structure": "fcc", "model": "A clean film on a clean face, at 0 K. It is strained to a common cell with at least six of its atoms to a layer, and never to a smaller one or a multiple of that, even where the two lattices match, so it usually meets the face at many different sites. The work of adhesion is the work to part them, or twice the metal's surface energy if that is less. The contact angle follows from it by the Young–Dupré equation.", "method": "r²SCAN+rVV10 with PAW at 450 eV, in the DFT code. The learned potential PET-MAD searched for the face's reconstruction and the film's placing, and DFT relaxed the lowest that it found, with the ceramic's lower half held and the film's outer layers rigid. There is no dipole correction. Each material's crystal and surface energy, and an insulator's band edges, were calculated once beforehand, and aren't among this design's timed runs.", "check_against_measurements": {"summary": "The work of adhesion was compared with published wetting, mostly read at second hand (Harding 1970, Ogino 1973, Li 1992, Gladkikh 2015, and others). Nearly all is of liquid drops, whose works were divided by 0.78, the median ratio of the liquids' measured tensions to the calculated surface energies. On 46 pairs, changes were 0.73 J/m² off, against 0.84 for predicting none, but changes of substrate alone were no better than predicting none, and Fe, Co and Ni on silica came out about 1 J/m² too low. So the least change is supported only for a change of metal. A single contact angle, fitted to all pairs, does better, at 0.60. Pairs that reacted in the laboratory were left out, though some are allowed here, such as Ti on MgO. The angle was not scored, and the height and the barrier are unchecked. Three pairs that were found later, on Y₂O₃ and BaTiO₃, were missed by 0.4 to 0.6 J/m², and leave those figures nearly as they are. Only 16 of the listed crystals were compared, so the rest are unchecked, as are films of Sb, Bi and compounds.", "properties": {"work of adhesion": {"bar": "missed, with an error in a change of 0.73 J/m² where at most 0.45 was allowed, and 73% of signs right where 80% were needed", "least_change_taken_as_resolved": "0.8 J/m²"}}, "failed": {"a work of adhesion's change between two substrates": "an error in a change of 0.68 J/m², against a bar of 0.45 and 0.60 for predicting no change"}}, "known_limit": "The work to part is the strained film's, while the metal's surface energy is the unstrained one. The contact angle, the cap on the work of adhesion and any interface energy therefore mix the two, and may be biased where the strain changes the film's area by over 5%, as it does in this cell. The size of that bias wasn't calculated.", "caution": "Some of these results are doubtful; see the notes after them.", "work_of_adhesion_J_per_m2": 0.81, "work_to_part_J_per_m2": 0.81, "work_to_part_before_sides_relax_J_per_m2": 1.05, "work_to_part_by_PET_MAD_J_per_m2": 0.54, "given_back_as_sides_relax_J_per_m2": {"film": 0.08, "ceramic": 0.16}, "contact_angle_degrees": 137, "metal_surface_energy_J_per_m2": 3.08, "ceramic_surface_energy_mean_of_both_faces_J_per_m2": 1.05, "first_layer_above_highest_ceramic_atom_angstrom": 2.09, "first_layer_to_nearest_ceramic_atom": {"Rh–F": {"least_angstrom": 2.16, "mean_angstrom": 2.84, "film_atoms": 13, "film_atoms_near_the_least": 5, "near_means_within_angstrom": 0.35}, "Rh–Y": {"least_angstrom": 2.88, "mean_angstrom": 3.51, "film_atoms": 13, "film_atoms_near_the_least": 3, "near_means_within_angstrom": 0.35}}, "in_the_top_angstrom_of_a_cell_of_the_bare_face": "3 F and 1 Y", "area_angstrom2": 87.0, "film_principal_strains": [0.0013, -0.0681], "angle_as_laid_between_film_shortest_in_plane_bond_and_face_shortest_repeat_degrees": 12.1, "k_mesh": [3, 3, 1], "electron_barrier_with_HSE06_edges_eV": 4.84, "ceramic_HSE06_gap_on_its_mesh_eV": 10.32, "barrier_range_over_the_middle_atoms_eV": 1.18, "barrier_definition": "The bulk's HSE06 conduction edge, lined up on the electrostatic potential at the slab's middle atoms, less the slab's r²SCAN+rVV10 Fermi level. The range is the span of those atoms' line-ups. That span is between single sites of a thin, relaxed slab, and isn't the mean's error. In 173 test designs the innermost atoms alone moved the mean by at most about 0.25 eV.", "bulk_HSE06_and_r2SCAN_edges_seconds_on_16_CPUs": 31, "crystals": ["YF₃ is indexed in Pnma, with a = 6.364 Å, b = 6.838 Å, c = 4.347 Å, as DFT relaxed it. It started from the Crystallography Open Database's entry 4124705, which PET-MAD relaxed first."], "structure_relaxed_by_PET_MAD": {"cell_angstrom": [[6.364, 6.838, 0.0], [-6.364, 6.838, 0.0], [0.0, 0.0, 27.238]], "elements": ["F", "F", "F", "F", "F", "F", "Y", "Y", "Y", "Y", "F", "F", "F", "F", "F", "F", "F", "F", "F", "F", "F", "F", "Y", "Y", "Y", "Y", "F", "F", "F", "F", "F", "F", "F", "F", "F", "F", "F", "F", "Y", "Y", "Y", "Y", "F", "F", "F", "F", "F", "F", "F", "F", "F", "F", "F", "F", "Y", "Y", "Y", "Y", "F", "F", "F", "F", "F", "F", "Rh", "Rh", "Rh", "Rh", "Rh", "Rh", "Rh", "Rh", "Rh", "Rh", "Rh", "Rh", "Rh", "Rh", "Rh", "Rh", "Rh", "Rh", "Rh", "Rh", "Rh", "Rh", "Rh", "Rh", "Rh", "Rh", "Rh", "Rh", "Rh", "Rh", "Rh", "Rh", "Rh", "Rh", "Rh", "Rh", "Rh", "Rh", "Rh", "Rh", "Rh", "Rh", "Rh", "Rh", "Rh", "Rh", "Rh", "Rh", "Rh", "Rh", "Rh", "Rh"], "positions_angstrom": [[2.521, 3.184, 5.501], [2.521, 10.023, 5.501], [-3.842, 7.071, 5.5], [2.522, 7.071, 5.5], [0.271, 5.128, 6.167], [0.271, 11.967, 6.167], [-2.383, 8.547, 6.3], [3.981, 8.547, 6.3], [2.376, 5.128, 6.665], [-3.988, 5.128, 6.665], [-0.283, 8.548, 6.825], [-0.283, 1.709, 6.825], [-2.026, 10.697, 6.897], [-2.026, 3.858, 6.897], [4.338, 6.398, 6.897], [-2.026, 6.398, 6.897], [1.156, 3.779, 8.04], [1.156, 10.618, 8.04], [1.156, 6.478, 8.039], [-5.208, 6.478, 8.039], [-3.347, 8.548, 8.199], [3.018, 8.548, 8.199], [-0.738, 11.967, 8.245], [-0.738, 5.129, 8.245], [0.832, 1.71, 8.853], [0.832, 8.548, 8.853], [3.321, 5.129, 8.955], [-3.043, 5.129, 8.955], [-1.056, 9.826, 9.094], [-1.056, 2.987, 9.094], [-1.056, 7.271, 9.094], [5.308, 7.271, 9.094], [2.146, 2.987, 10.286], [2.154, 9.83, 10.271], [-4.211, 7.263, 10.272], [2.144, 7.266, 10.281], [0.227, 5.123, 10.443], [0.241, 11.958, 10.408], [-2.34, 8.543, 10.525], [4.015, 8.543, 10.527], [2.453, 5.134, 11.096], [-3.928, 5.124, 11.056], [-0.144, 8.551, 11.176], [-0.138, 1.71, 11.14], [-2.026, 10.65, 11.284], [-2.039, 3.817, 11.349], [4.351, 6.437, 11.269], [-2.033, 6.418, 11.317], [1.186, 3.871, 12.552], [1.184, 10.697, 12.53], [1.156, 6.399, 12.552], [-5.173, 6.378, 12.513], [-3.366, 8.541, 12.526], [2.974, 8.535, 12.538], [-0.782, 11.946, 12.642], [-0.753, 5.13, 12.678], [0.91, 1.697, 13.069], [0.882, 8.56, 13.145], [3.478, 5.158, 13.228], [-2.894, 5.155, 13.32], [-0.872, 9.97, 13.719], [-0.81, 3.053, 13.697], [-0.872, 7.199, 13.679], [5.522, 7.141, 13.63], [-3.243, 19.154, 15.461], [-4.295, 21.306, 15.761], [-0.221, 13.232, 15.789], [-0.337, 16.056, 15.952], [-0.798, 18.755, 16.024], [-1.433, 21.38, 15.881], [-1.705, 24.346, 15.902], [2.181, 16.898, 15.939], [1.71, 19.404, 15.951], [1.231, 21.996, 16.033], [-5.445, 17.744, 15.909], [3.775, 20.966, 15.673], [-2.998, 16.641, 15.731], [-4.229, 16.736, 17.946], [-4.726, 19.444, 17.73], [-0.778, 11.989, 17.937], [-1.307, 14.604, 17.881], [-1.784, 17.25, 17.909], [-2.294, 19.873, 17.876], [-2.772, 22.493, 17.811], [1.119, 15.223, 17.956], [0.684, 17.814, 17.899], [0.153, 20.432, 17.856], [-0.343, 23.066, 17.824], [3.159, 18.323, 17.855], [2.628, 20.911, 17.933], [-3.26, 18.314, 19.844], [-3.75, 20.945, 19.844], [0.167, 13.58, 19.844], [-0.323, 16.21, 19.844], [-0.812, 18.84, 19.844], [-1.302, 21.471, 19.844], [-1.791, 24.101, 19.844], [2.125, 16.736, 19.844], [1.636, 19.366, 19.844], [1.146, 21.997, 19.844], [-5.708, 17.788, 19.844], [4.083, 19.892, 19.844], [-2.771, 15.684, 19.844], [-4.239, 16.736, 21.738], [-4.729, 19.366, 21.738], [-0.812, 12.002, 21.738], [-1.302, 14.632, 21.738], [-1.791, 17.262, 21.738], [-2.281, 19.893, 21.738], [-2.77, 22.523, 21.738], [1.146, 15.158, 21.738], [0.656, 17.788, 21.738], [0.167, 20.419, 21.738], [-0.323, 23.049, 21.738], [3.104, 18.314, 21.738], [2.615, 20.945, 21.738]]}, "structure_relaxed_by_DFT": {"cell_angstrom": [[6.364, 6.838, 0.0], [-6.364, 6.838, 0.0], [0.0, 0.0, 27.238]], "elements": ["F", "F", "F", "F", "F", "F", "Y", "Y", "Y", "Y", "F", "F", "F", "F", "F", "F", "F", "F", "F", "F", "F", "F", "Y", "Y", "Y", "Y", "F", "F", "F", "F", "F", "F", "F", "F", "F", "F", "F", "F", "Y", "Y", "Y", "Y", "F", "F", "F", "F", "F", "F", "F", "F", "F", "F", "F", "F", "Y", "Y", "Y", "Y", "F", "F", "F", "F", "F", "F", "Rh", "Rh", "Rh", "Rh", "Rh", "Rh", "Rh", "Rh", "Rh", "Rh", "Rh", "Rh", "Rh", "Rh", "Rh", "Rh", "Rh", "Rh", "Rh", "Rh", "Rh", "Rh", "Rh", "Rh", "Rh", "Rh", "Rh", "Rh", "Rh", "Rh", "Rh", "Rh", "Rh", "Rh", "Rh", "Rh", "Rh", "Rh", "Rh", "Rh", "Rh", "Rh", "Rh", "Rh", "Rh", "Rh", "Rh", "Rh", "Rh", "Rh", "Rh", "Rh"], "positions_angstrom": [[2.521, 3.184, 5.501], [2.521, 10.023, 5.501], [-3.842, 7.071, 5.5], [2.522, 7.071, 5.5], [0.271, 5.128, 6.167], [0.271, 11.967, 6.167], [-2.383, 8.547, 6.3], [3.981, 8.547, 6.3], [2.376, 5.128, 6.665], [-3.988, 5.128, 6.665], [-0.283, 8.548, 6.825], [-0.283, 1.709, 6.825], [-2.026, 10.697, 6.897], [-2.026, 3.858, 6.897], [4.338, 6.398, 6.897], [-2.026, 6.398, 6.897], [1.156, 3.779, 8.04], [1.156, 10.618, 8.04], [1.156, 6.478, 8.039], [-5.208, 6.478, 8.039], [-3.347, 8.548, 8.199], [3.018, 8.548, 8.199], [-0.738, 11.967, 8.245], [-0.738, 5.129, 8.245], [0.832, 1.71, 8.853], [0.832, 8.548, 8.853], [3.321, 5.129, 8.955], [-3.043, 5.129, 8.955], [-1.056, 9.826, 9.094], [-1.056, 2.987, 9.094], [-1.056, 7.271, 9.094], [5.308, 7.271, 9.094], [2.137, 2.988, 10.271], [2.152, 9.837, 10.253], [-4.214, 7.264, 10.252], [2.135, 7.273, 10.268], [0.223, 5.133, 10.406], [0.233, 11.962, 10.377], [-2.342, 8.546, 10.515], [4.013, 8.552, 10.524], [2.44, 5.141, 11.089], [-3.93, 5.126, 11.049], [-0.146, 8.563, 11.137], [-0.142, 1.708, 11.108], [-2.035, 10.659, 11.256], [-2.041, 3.825, 11.333], [4.336, 6.443, 11.236], [-2.042, 6.415, 11.3], [1.16, 3.882, 12.51], [1.154, 10.706, 12.492], [1.126, 6.412, 12.525], [-5.184, 6.386, 12.467], [-3.361, 8.551, 12.489], [2.96, 8.549, 12.512], [-0.797, 11.967, 12.599], [-0.764, 5.141, 12.678], [0.918, 1.709, 13.038], [0.863, 8.576, 13.118], [3.454, 5.174, 13.182], [-2.928, 5.138, 13.284], [-0.914, 9.999, 13.688], [-0.837, 3.033, 13.641], [-0.938, 7.268, 13.596], [5.498, 7.158, 13.565], [-3.181, 19.197, 15.392], [-4.354, 21.273, 15.666], [-0.231, 13.177, 15.72], [-0.324, 16.047, 15.866], [-0.752, 18.743, 15.97], [-1.405, 21.329, 15.789], [-1.657, 24.304, 15.831], [2.2, 16.875, 15.917], [1.771, 19.384, 15.893], [1.251, 21.984, 15.957], [-5.379, 17.751, 15.869], [3.798, 20.993, 15.596], [-2.965, 16.663, 15.649], [-4.179, 16.71, 17.876], [-4.687, 19.42, 17.737], [-0.745, 11.968, 17.872], [-1.257, 14.581, 17.834], [-1.74, 17.224, 17.852], [-2.251, 19.845, 17.8], [-2.722, 22.462, 17.748], [1.168, 15.208, 17.884], [0.717, 17.809, 17.842], [0.202, 20.425, 17.779], [-0.293, 23.05, 17.773], [3.198, 18.291, 17.786], [2.68, 20.896, 17.866], [-3.212, 18.297, 19.775], [-3.702, 20.927, 19.775], [0.215, 13.563, 19.775], [-0.275, 16.193, 19.775], [-0.764, 18.823, 19.775], [-1.254, 21.453, 19.775], [-1.744, 24.084, 19.775], [2.173, 16.719, 19.775], [1.683, 19.349, 19.775], [1.194, 21.979, 19.775], [-5.66, 17.771, 19.775], [4.131, 19.875, 19.775], [-2.723, 15.667, 19.775], [-4.191, 16.719, 21.669], [-4.681, 19.349, 21.669], [-0.764, 11.985, 21.669], [-1.254, 14.615, 21.669], [-1.744, 17.245, 21.669], [-2.233, 19.875, 21.669], [-2.723, 22.506, 21.669], [1.194, 15.141, 21.669], [0.704, 17.771, 21.669], [0.215, 20.401, 21.669], [-0.275, 23.032, 21.669], [3.152, 18.297, 21.669], [2.663, 20.927, 21.669]]}, "notes_on_the_results": {"warnings": ["The first layer's atoms have moved sideways against one another by 0.5 Å in rms, so that layer has turned or rearranged under the rest of the film, and the results are for that structure. In PET-MAD this placing takes 0.54 J/m² to part, against a median of 0.54 for all 16."]}, "run_times": ["search of a film's placings with PET-MAD (116 atoms): 151 s on 16 vCPUs (AMD EPYC).", "r²SCAN+rVV10 relaxation of a slab, 5 runs (52 to 116 atoms): 35 to 353 s each on 16 vCPUs (AMD EPYC, Intel Xeon).", "r²SCAN+rVV10 levels of a slab (116 atoms): 178 s on 16 vCPUs (Intel Xeon)."]}